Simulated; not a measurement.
{"formula": "Ca2RuO4", "space_group": "Pbca", "property": "band gap and magnetic moments under pressure", "method": {"name": "r²SCAN, from cells of slightly less and more volume with the shape and atoms relaxed, at 0 K", "program": "dft", "known_error": "In our tests of r²SCAN on nine mostly stiff crystals without moments, the gap's dE/d ln V was on average 1.0 eV from the measured one and its dE/dP 7 meV per GPa, though a soft crystal's error per GPa can be many times that, and those tests say nothing of a magnet's slopes."}, "notes": ["The remaining notes are on the crystal's structure and ground state.", "r²SCAN can choose the wrong magnetic order, or give one to a crystal that really has none."], "caution": "The crystal's structure or ground state is in some doubt; see the notes after the results.", "values": {"gap_slope_with_pressure_meV_per_GPa": -16.6, "gap_slope_with_log_volume_eV": 2.25, "least_direct_gap_slope_with_log_volume_eV": 1.7, "log_moment_slope_with_log_volume": 0.56, "hydrostatic_bulk_modulus_GPa": 136}, "structure": {"cell": {"a": 5.356, "b": 5.728, "c": 11.631}, "sites": [["Ca", "8c", -0.0004, 0.0675, 0.3532], ["Ru", "4a", 0, 0, 0], ["O", "8c", 0.0754, 0.0248, 0.8357], ["O", "8c", 0.1897, 0.1965, 0.5295]], "relaxed_in": "r²SCAN", "starting_structure": "a measured one from the Crystallography Open Database"}, "ground_state": {"method": "r²SCAN", "program": "dft", "energy_above_hull_meV_per_atom": 21, "band_gap_eV": 0.56, "magnetic_order": "antiferromagnetic"}, "notes_on_the_results": {"notes": ["With 2% less and more volume (steps of 0.02 in ln V), and the shape and atoms relaxed, in the same magnetic order, the pressure changes by +2.82 and −2.60 GPa, which is a bulk modulus of 136 GPa. Each 1% of volume changes a by 0.58%, b by 0.22% and c by 0.20%.", "The r²SCAN gap changes by −44 meV when squeezed and by +46 meV when stretched, so dE/d ln V is 2.25 eV and dE/dP is −16.6 meV per GPa.", "The least direct gap changes by −32 meV when squeezed and by +36 meV when stretched, so its dE/d ln V is 1.70 eV and its dE/dP is −12.6 meV per GPa.", "The integral of the spin density's size, which is 0.28 μB per atom, changes by −1.12% when squeezed and by +1.11% when stretched, so d ln m/d ln V is 0.56.", "The remaining notes are on the crystal's structure and ground state.", "Without a U, the gap in r²SCAN of a compound with moments on an open d shell can be several times too narrow.", "The ground state leaves out spin–orbit coupling, which is strong on Ru, and can change or remove the moments, and with them the order and any gap."]}, "run_times": {"this_property": ["r²SCAN relaxation in a fixed cell, 9 runs (28 atoms, 120 k-points, spin-polarised): from 48 s (1 step) to 5.6 min (5 steps) on 16 vCPUs (AMD EPYC), summing to 26 min.", "r²SCAN single point with band energies, 3 runs (28 atoms, 120 k-points, spin-polarised): from 38 s (bands at 32 k-points) to 1.8 min (bands at 49 k-points) on 16 vCPUs (AMD EPYC), summing to 3.8 min.", "Together these used 7.8 vCPU-hours."]}}